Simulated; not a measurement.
{"formula": "Na2Cu4S3", "space_group": "C2/m", "property": "Seebeck coefficient against doping and temperature", "of": {"carriers": "electrons"}, "method": {"name": "Boltzmann equation at a constant relaxation time, on r²SCAN's bands with spin–orbit coupling", "program": "The DFT code and BoltzTraP2 26.3.1", "known_error": "In our tests on six undoped semimetals at 300 K, it had the wrong sign in four, and missed the measured coefficients by 9 to 177 μV/K. In later tests with the DFT code on ScAs and WSi₂, whose bands overlap by over 1 eV, it had the right signs, and missed their small coefficients by up to 7 μV/K. In our tests on 18 doped crystals with gaps under 1 eV in r²SCAN, it missed 76 measured coefficients by 24 μV/K in the median, and nine in ten by under 100. Our checks add no k-points between the lines that a note describes, so a value can occasionally be off by several times what they show, above all where many bands cross near an edge, as in a supercell."}, "notes": ["Each mass is that of one parabolic band with as many electrons and the same conductivity or Seebeck coefficient. Those are of the electrons alone, and count the undoped crystal's own among them.", "The values without an axis are for grains of all orientations side by side. In so low a symmetry the axes are the conductivity's principal ones, which are found anew at each doping and temperature.", "While one sign of carrier conducts, the coefficient depends on how the relaxation time changes with energy, and not on its length. The second set of values has scattering in proportion to the density of states, which in doped crystals missed measurements by more, nearly always falling short, and sometimes had the wrong sign.", "Doping only moves the Fermi level in the static crystal's bands, which is crude at 10²¹ per cm³. Phonon drag and polarons are left out, and whether the crystal can be so doped or so heated isn't calculated.", "The remaining notes are on the crystal's structure and ground state.", "r²SCAN puts Cu's and Ag's filled d levels too high, so such a compound's gap is typically 0.6 to 1.1 eV too narrow, and can close."], "caution": "Some of these results are doubtful; see the notes after them.", "values": {"net_doping_per_cm3": [1e+18, 1e+19, 1e+20, 1e+21], "seebeck_coefficient_microvolt_per_K": {"300 K": [-87, -190, -82, -33], "600 K": [44, -33, -146, -61], "900 K": [55, 34, -110, -82]}, "seebeck_coefficient_with_scattering_by_density_of_states_microvolt_per_K": {"300 K": [-190, -121, -21, 0], "600 K": [-64, -87, -57, -8], "900 K": [-14, -22, -57, -23]}, "seebeck_coefficient_by_axis_microvolt_per_K": {"best conducting": {"300 K": [143, -214, -92, -34], "600 K": [243, 192, -167, -60], "900 K": [224, 215, -202, -80]}, "second": {"300 K": [-297, -145, -72, -45], "600 K": [-227, -238, -110, -82], "900 K": [-213, -217, 59, -104]}, "third": {"300 K": [-274, -194, -63, 12], "600 K": [-184, -192, -118, -4], "900 K": [-158, -160, -144, -28]}}, "conductivity_over_relaxation_time_1e18_per_ohm_m_s": {"300 K": [0.15, 0.57, 4.1, 20], "600 K": [1.2, 1.2, 3.6, 19], "900 K": [3.2, 3.1, 3.9, 18]}, "conductivity_over_relaxation_time_by_axis_1e18_per_ohm_m_s": {"best conducting": {"300 K": [0.21, 0.86, 7.5, 42], "600 K": [2.0, 1.7, 6.7, 40], "900 K": [5.7, 5.3, 6.4, 36]}, "second": {"300 K": [0.16, 0.49, 2.5, 14], "600 K": [1.2, 1.5, 2.4, 14], "900 K": [3.0, 3.2, 3.9, 13]}, "third": {"300 K": [0.073, 0.37, 2.4, 4.2], "600 K": [0.4, 0.5, 1.9, 4.3], "900 K": [0.8, 0.85, 1.5, 4.2]}}, "undoped_seebeck_coefficient_microvolt_per_K": {"300 K": 44, "600 K": 53, "900 K": 57}, "undoped_seebeck_coefficient_with_scattering_by_density_of_states_microvolt_per_K": {"300 K": -159, "600 K": -60, "900 K": -13}, "undoped_seebeck_coefficient_by_axis_microvolt_per_K": {"best conducting": {"300 K": 262, "600 K": 247, "900 K": 225}, "second": {"300 K": -268, "600 K": -224, "900 K": -212}, "third": {"300 K": -245, "600 K": -182, "900 K": -158}}, "undoped_conductivity_over_relaxation_time_1e18_per_ohm_m_s": {"300 K": 0.14, "600 K": 1.2, "900 K": 3.2}, "undoped_conductivity_over_relaxation_time_by_axis_1e18_per_ohm_m_s": {"best conducting": {"300 K": 0.24, "600 K": 2.1, "900 K": 5.8}, "second": {"300 K": 0.12, "600 K": 1.1, "900 K": 3.0}, "third": {"300 K": 0.053, "600 K": 0.39, "900 K": 0.79}}, "undoped_carriers_of_each_sign_per_cm3": {"300 K": 1.2e+18, "600 K": 1.4e+19, "900 K": 4.5e+19}, "fermi_level_above_the_conduction_band_bottom_eV": {"300 K": [-0.03, 0.02, 0.14, 0.36], "600 K": [-0.03, -0.01, 0.11, 0.35], "900 K": [-0.02, -0.01, 0.06, 0.33]}, "conductivity_mass_in_electron_masses": {"300 K": [0.47, 0.5, 0.68, 1.4], "600 K": [0.66, 0.67, 0.79, 1.5], "900 K": [0.9, 0.91, 0.98, 1.6]}, "seebeck_mass_in_electron_masses": {"300 K": [0.42, 0.44, 0.62, 1.1], "600 K": [0.59, 0.6, 0.7, 1.0], "900 K": [0.75, 0.75, 0.8, 0.96]}, "highest_power_factor_over_relaxation_time_1e10_W_per_m_K2_s": {"300 K": 2.8, "600 K": 9.3, "900 K": 14}, "doping_at_that_power_factor_per_cm3": {"300 K": 1e+20, "600 K": 3e+20, "900 K": 5e+20}, "seebeck_coefficient_at_that_power_factor_microvolt_per_K": {"300 K": -76, "600 K": -104, "900 K": -114}, "with_a_coefficient_of_at_least_100_microvolt_per_K": {"highest_power_factor_over_relaxation_time_1e10_W_per_m_K2_s": {"300 K": 2.8}, "doping_at_that_power_factor_per_cm3": {"300 K": 6e+19}, "seebeck_coefficient_at_that_power_factor_microvolt_per_K": {"300 K": -101}}, "gap_of_these_bands_eV": 0.12}, "structure": {"cell": {"a": 15.959, "b": 3.798, "c": 10.198, "beta": 107.92}, "sites": [["Na", "4i", 0.1688, 0, 0.3423], ["Na", "4i", 0.3122, 0, 0.1573], ["Cu", "4i", 0.0896, 0, 0.0079], ["Cu", "4i", 0.0863, 0, 0.5869], ["Cu", "4i", 0.475, 0, 0.8676], ["Cu", "4i", 0.4843, 0, 0.6178], ["S", "4i", 0.0282, 0, 0.7722], ["S", "4i", 0.3355, 0, 0.8859], ["S", "4i", 0.3509, 0, 0.4554]], "relaxed_in": "r²SCAN", "starting_structure": "a measured one from the Crystallography Open Database"}, "ground_state": {"method": "r²SCAN", "program": "dft", "energy_above_hull_meV_per_atom": 19, "magnetic_order": "none"}, "notes_on_the_results": {"notes": ["The undoped crystal's own electrons and holes change the coefficient by 10 μV/K or more up to 10¹⁸ per cm³ at 300 K, up to 10²⁰ at 600 K and up to 10²⁰ at 900 K, and the second set's often at heavier doping and lower temperature too. Those values, of which some even have their sign reversed, hang on the gap, and on giving electrons and holes the same relaxation time. r²SCAN usually makes a gap too narrow. HSE06 gives these bands a gap of 0.78 eV.", "The bands have a gap of 0.12 eV, against a gap of 0.13 eV without spin–orbit coupling. A narrow gap or an overlap can change much with the method, and these results with it.", "Within 0.3 eV of their bottom, the conduction bands have minima at Γ (one valley).", "The sums count the calculated bands' states within 1.2 eV of the band edges, with BoltzTraP2's limit on the Fermi function's argument (fd._FD_XMAX) set to 60. For the second set, our script finds the mean squared velocity at each energy in bins of 0.005 meV, on up to eight randomly shifted k-meshes.", "BoltzTraP2 interpolated the bands from 486 k-points that symmetry leaves distinct, and misses further points near the edges by about 1 meV. The crystal's lattice planes lie up to 9.7 Å apart, so each k-point near a band edge was put on a line of 12 across the zone, at right angles to those planes. As a check, the sums were repeated with lines of half as many, and with a Fourier series that is smoother from one line to the next, and on a coarser mesh of the interpolated bands, each time with other random shifts. That changes the given tables of Seebeck coefficients and conductivities by 1% or less, with a coefficient's size taken as at least 86 μV/K and at most 500.", "The undoped values hang on the gap, and the coefficient above all on the assumption that electrons and holes have the same relaxation time. At 300, 600 and 900 K the two sets disagree even in its sign, so the bands alone don't settle it.", "The highest power factor is sought among the dopings of 10¹⁷ to 10²¹ per cm³ that give the coefficient the carriers' own sign, and leave the Fermi level within 0.5 eV of the gap. At 300 K its coefficient is under 100 μV/K in size, so the carriers' own conduction of heat would leave a poor thermoelectric."]}, "run_times": {"this_property": ["r²SCAN+SOC single point with band energies, 3 runs (18 atoms, 60 k-points): from 25 s (bands at 36 k-points) to 1.8 min (bands at 174 k-points) on 16 vCPUs, summing to 2.8 min.", "r²SCAN+SOC single point with band energies, 2 runs (18 atoms, 60 k-points): 72 s (bands at 112 k-points) and 2.5 min (bands at 111 k-points) on 16 vCPUs (Intel Xeon).", "BoltzTraP2, band interpolation and Boltzmann transport, 4 runs (18 atoms, 10 bands): from 9 s to 25 s (both of those: 486 irreducible k-points) on 4 vCPUs (Intel Xeon), summing to 55 s.", "BoltzTraP2, band interpolation and search for valleys (18 atoms, 10 bands, 269 irreducible k-points): 2 s on 4 vCPUs (AMD EPYC).", "Together these used 1.8 vCPU-hours."]}}